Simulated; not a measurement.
{"formula": "C12H9FN2O", "space_group": "Cc", "property": "orbital make-up of the electronic states", "method": {"name": "r²SCAN+rVV10, with Löwdin's projections of the states", "program": "our DFT code", "known_error": "In our tests on 61 crystals, our DFT code and VASP agreed within 0.05 eV on a centre and 1 point on a share nine times in ten, but another choice of orbitals often changes a share by 10 to 60% of itself, and typically moves a centre by 0.1 eV, or by 0.3 for an early metal's d and 0.7 for a metal's p."}, "notes": ["Our DFT code projects the states on free atoms' orbitals, made orthogonal by Löwdin's method, and our own script averages over energy, so counts and shares are approximate.", "A shell's centre is the mean energy of the middle 80% of its filled states, over all its element's atoms, and its marks are the means around their 10% and 90% points. Its count includes its share of the bonds, so a formally empty shell has one too.", "Energies are from the valence-band top, and states are counted down to −12 eV. A shell may have gaps between its marks, so its centre is a mean and needn't be a level. Weight in a distant band can pull a mark far out, and the centre too.", "The shares of the highest filled and the lowest empty state are means over any states that are degenerate with them. Those within 0.3 eV can differ, since a flatter band nearby can outweigh that state.", "The rest of the states lies in shells that aren't named, such as most elements' outer s, or in no orbital, as between the atoms.", "The remaining notes are on the crystal's structure and ground state.", "In a crystal of molecules, the gap in r²SCAN+rVV10 was typically 35 to 45% narrower than by G₀W₀ in our tests."], "caution": "Some of these results are doubtful; see the notes after them.", "structure": {"cell": {"a": 10.983, "b": 12.816, "c": 7.594, "beta": 114.07}, "sites": [["C", "4a", 0, 0.0035, 0], ["C", "4a", 0.0298, 0.197, 0.3832], ["C", "4a", 0.0408, 0.2387, 0.8289], ["C", "4a", 0.0548, 0.4201, 0.0217], ["C", "4a", 0.127, 0.0338, 0.532], ["C", "4a", 0.1423, 0.338, 0.1004], ["C", "4a", 0.1417, 0.1346, 0.473], ["C", "4a", 0.3568, 0.0039, 0.2551], ["C", "4a", 0.3916, 0.4392, 0.9078], ["C", "4a", 0.4023, 0.3392, 0.8475], ["C", "4a", 0.4485, 0.1837, 0.238], ["C", "4a", 0.4537, 0.0916, 0.3381], ["H", "4a", 0.039, 0.1658, 0.7555], ["H", "4a", 0.0401, 0.2761, 0.3419], ["H", "4a", 0.0644, 0.4921, 0.1006], ["H", "4a", 0.2215, 0.3444, 0.244], ["H", "4a", 0.2134, 0.1124, 0.1023], ["H", "4a", 0.2401, 0.1634, 0.4988], ["H", "4a", 0.3151, 0.2903, 0.7799], ["H", "4a", 0.3763, 0.1948, 0.0915], ["H", "4a", 0.4866, 0.4201, 0.5504], ["O", "4a", 0.387, 0.0862, 0.8093], ["N", "4a", 0.135, 0.2478, 0.0081], ["N", "4a", 0.2353, 0.0338, 0.1213], ["F", "4a", 0.2698, 0.4759, 0.8803]], "relaxed_in": "r²SCAN+rVV10", "starting_structure": "a measured one from the Crystallography Open Database"}, "values": {"filled_shells": {"C 2p": {"electrons_per_atom": 2.7, "centre_eV": -4.9, "lower_mark_eV": -9.7, "upper_mark_eV": -0.9}, "H 1s": {"electrons_per_atom": 0.7, "centre_eV": -5.93, "lower_mark_eV": -9.9, "upper_mark_eV": -3.2}, "O 2p": {"electrons_per_atom": 4.6, "centre_eV": -2.83, "lower_mark_eV": -6.3, "upper_mark_eV": -0.4}, "N 2p": {"electrons_per_atom": 3.7, "centre_eV": -4.7, "lower_mark_eV": -10.1, "upper_mark_eV": -0.7}, "F 2p": {"electrons_per_atom": 5.3, "centre_eV": -5.75, "lower_mark_eV": -9.2, "upper_mark_eV": -2.9}}, "shares_within_0.3_eV_of_the_valence_band_top_percent": {"C 2p": 62, "N 2p": 24, "O 2p": 11, "F 2p": 2, "the rest": 1}, "shares_within_0.3_eV_of_the_conduction_band_bottom_percent": {"C 2p": 65, "N 2p": 21, "O 2p": 9, "H 1s": 1, "the rest": 4}, "shares_of_the_highest_filled_state_percent": {"C 2p": 58, "N 2p": 25, "O 2p": 13, "F 2p": 3, "the rest": 1}, "shares_of_the_lowest_empty_state_percent": {"C 2p": 67, "N 2p": 19, "O 2p": 9, "H 1s": 1, "the rest": 4}}, "ground_state": {"method": "r²SCAN+rVV10", "program": "our DFT code", "energy_above_hull_meV_per_atom": 257, "magnetic_order": "none"}, "notes_on_the_results": {"notes": ["What a shell has below the lowest energy that is counted, as in the 2s bands of N, O and F, is left out, so its count can be short. That limit may run through a band here, so the marks and centres of N 2p may depend on it.", "The remaining notes are on the crystal's structure and ground state.", "Its volume ends 5% smaller than in the measured structure from which it began. The calculation leaves out thermal and zero-point expansion."]}, "run_times": {"this_property": ["Our DFT code, r²SCAN+rVV10 single point with density of states (50 atoms, 4×4×4 k-mesh, 392-point k-mesh for the density of states): 5.4 min on 16 vCPUs (Intel Xeon)."]}}